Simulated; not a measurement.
{"formula": "FeGe", "space_group": "P6/mmm", "property": "relaxed structure and ground state", "method": {"name": "AM05", "program": "VASP 6.6.1", "in_general": "The crystal is relaxed with density functional theory in VASP, a plane-wave PAW code, using AM05, a GGA functional, with spin. DFT starts from a learned potential's guess (PET-MAD or PET-OMat) where that lies near the starting structure, and from the starting structure too where the guess goes far. A few collinear magnetic orders are tried wherever a moment survives, and the relaxation keeps the starting symmetry unless such an order lowers it. All this is at 0 K, for perfectly ordered crystals, without zero-point energy, spin–orbit coupling, a Hubbard U or long-range dispersion forces. VASP gives the energies, forces and stresses, and our own optimiser moves the atoms and the cell, with the stress corrected for the finite cutoff."}, "structure": {"cell": {"a": 4.893, "c": 3.977}, "sites": [["Fe", "3f", 0.5, 0, 0], ["Ge", "1a", 0, 0, 0], ["Ge", "2d", "1/3", "2/3", 0.5]], "relaxed_in": "AM05", "starting_structure": "a calculated one from the Materials Project", "before_relaxation": {"space_group": "P6/mmm", "cell": {"a": 4.998, "c": 4.116}, "sites": [["Fe", "3f", 0.5, 0, 0], ["Ge", "1a", 0, 0, 0], ["Ge", "2d", "1/3", "2/3", 0.5]]}}, "values": {"volume_Å3_per_atom": 13.74, "density_g_per_cm3": 7.76, "formation_energy_eV_per_atom": -0.179, "band_gap_eV": 0.0, "magnetic_order": "antiferromagnetic", "net_spin_moment_μB_per_formula_unit": 0.0, "largest_atomic_spin_moment_μB": 1.39}, "notes_on_the_results": {"notes": ["Relaxed FeGe: space group P6/mmm, 6 atoms in the primitive cell, 13.74 Å³ per atom, 7.76 g/cm³", "Neighbours: Fe has 6 Ge (4 at 2.44 and 2 at 2.45 Å) and 4 Fe at 2.45 Å. Ge1 has 6 Fe at 2.45 Å. Ge2 has 6 Fe at 2.44 Å and 3 Ge at 2.83 Å.", "Formation energy: −0.179 eV per atom, from hcp Fe (space group P6_3/mmc, antiferromagnetic in AM05, unlike the real metal; AM05 puts this form 46 meV per atom lower than bcc Fe) and Ge (space group Fd-3m).", "Magnetism: antiferromagnetic, with no net moment. Spins are parallel out to 2.45 Å, and opposed in all of the Fe–Fe pairs at 3.98 Å and in none at 4.24 Å. The spins form alternating (001) layers, 4.0 Å apart. The moments within atomic spheres, whose radii are about 0.4 of each atom's shortest bond and so grow with it, are Fe ±1.39, Ge1 ±0.06 μB.", "This is the lowest state found from 14 collinear starts. On the structure relaxed from parallel spins, rougher runs with fewer k-points give the states these energies in meV per Fe, by the share of Fe–Fe pairs that are opposed: this order (none at 2.44 Å and all at 3.97 Å), −12.0; parallel, 0; 1/3 at 2.44 Å and all at 3.97 Å, +72; 1/3 at 2.44 Å and none at 3.97 Å, +77. With each relaxed and with the full k-points, this state lies 9.4 meV per Fe below parallel spins. The list leaves out further states, from +125 up.", "Band gap (AM05): none, so it is a metal. The density of states at the Fermi level, averaged over about 0.1 eV, is 0.75 per eV per atom."]}, "run_times": {"this_calculation": ["VASP, AM05 single point, 18 runs: from 28 s (6 atoms, 392 k-points, light settings) to 7.1 min (12 atoms, 196 k-points, spin-polarised, light settings) on 16 vCPUs, summing to 44 min.", "The learned potential PET-OMat, finite-difference Hessian to precondition DFT's relaxation, 6 runs: from 8 s (6 atoms) to 9 s (12 atoms) on 4 vCPUs (AMD EPYC), summing to 53 s.", "VASP, AM05 relaxation, 6 runs (spin-polarised): from 96 s (6 atoms, 288 k-points, 3 steps) to 7.9 min (12 atoms, 320 k-points, 5 steps) on 16 vCPUs, summing to 29 min.", "VASP, AM05 single point with band energies (12 atoms, 320 k-points, bands at 88 k-points, spin-polarised): 11 min on 16 vCPUs (AMD EPYC).", "Together these used 22 vCPU-hours."]}}